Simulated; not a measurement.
{"formula": "FePt6Zn5", "space_group": "Immm", "property": "altermagnetism and spin splitting", "method": {"name": "r²SCAN", "program": "dft", "known_error": "Its classing of a given order agreed with a second analysis for all 137 antiferromagnets in our tests, so it is as sure as the calculated order and structure."}, "notes": ["These values belong to the calculated collinear order, which may well not be the real one, and another order would have others.", "The values leave out spin–orbit coupling.", "The remaining notes are on the crystal's structure and ground state.", "r²SCAN puts the magnetic metals Cr, Fe and Co too low in energy beside many of their compounds, so one that has been made can seem unstable, most of all where that element is among its competing phases.", "r²SCAN can give a metal moments that are too large, or that the real one lacks, and can choose the wrong order."], "caution": "The crystal's structure or ground state is in some doubt; see the notes after the results.", "values": {"is_altermagnet": false, "largest_spin_moment_within_a_sphere_μB": 3.44}, "structure": {"cell": {"a": 4.042, "b": 6.96, "c": 12.072}, "sites": [["Fe", "2a", 0, 0, 0], ["Pt", "4h", 0, 0.2544, 0.5], ["Pt", "8l", 0, 0.2477, 0.1665], ["Zn", "2d", 0.5, 0, 0.5], ["Zn", "4i", 0, 0, 0.3353], ["Zn", "4j", 0.5, 0, 0.1669]], "relaxed_in": "r²SCAN", "starting_structure": "a calculated one from the Alexandria database"}, "ground_state": {"method": "r²SCAN", "program": "dft", "energy_above_hull_meV_per_atom": 12, "magnetic_order": "antiferromagnetic", "kind_of_order_is_decided_in_this_method": false}, "notes_on_the_results": {"notes": ["In the calculated order, spins are opposed in all of the Fe–Fe pairs at 4.04 Å. The real crystal's pattern can be another.", "It isn't an altermagnet, since a translation takes one spin's atoms to the other's, which makes the two spins' bands the same at every k-point. None of the orders that were searched is one.", "The remaining notes are on the crystal's structure and ground state.", "The magnetic order is undecided, since the lowest states are too close to rank with confidence."]}}